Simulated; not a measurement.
{"formula": "AmBrF", "space_group": "P4/nmm", "property": "effective masses", "method": {"name": "r²SCAN without spin–orbit coupling or phonons, as the bare bands' conductivity masses, averaged over each edge's carriers at 300 K", "program": "The DFT code and BoltzTraP2 26.3.1"}, "notes": ["A carrier's mass is the harmonic mean over directions.", "The distance to the next band is the least at one k-point, among the states within 0.1 eV of the edge.", "The masses are averaged over magnetic domains.", "The moments are held in their order, which a real crystal may have lost at 300 K. Another order, even of nearly the same energy, can halve or double a heavy mass.", "Values are capped at 50 mₑ. A heavier mass is only rough, and the interpolation's noise can make it far too light.", "In reality an actinide's 5f bands are much changed by spin–orbit coupling and by correlation, which are left out, so the figures for any edge that is made of them are only a rough guide.", "The remaining notes are on the crystal's structure and ground state.", "Nearly all the compounds of Am from which the hull is built are copies of like elements' compounds, so a missing competing phase is likelier than usual.", "In our tests against measurement, r²SCAN bound trivalent americium too weakly, by about 0.8 eV for each Am atom, and tetravalent by 0.4. So it can make americium divalent where it really isn't.", "r²SCAN puts the filled 5f levels of americium too high and the empty ones too low, so the real gap may be much wider than r²SCAN's, as it was by 1.5 to 2 eV in our tests of three dioxides.", "With spin–orbit coupling a gap in r²SCAN is usually too narrow, so it needn't be nearer the real one than the gap without.", "r²SCAN can choose the wrong magnetic order, or give one to a crystal that really has none."], "caution": "Some of these results are doubtful; see the notes after them.", "structure": {"origin_choice": 2, "cell": {"a": 4.208, "c": 7.337}, "sites": [["Am", "2c", 0.25, 0.25, 0.1964], ["Br", "2c", 0.25, 0.25, 0.6476], ["F", "2a", 0.75, 0.25, 0]], "relaxed_in": "r²SCAN", "starting_structure": "a guess, made by putting other elements into another crystal's structure, with its cell estimated from like compounds, by learned potentials and a fit to DFT's volumes"}, "values": {"electron_mass_mₑ": 0.32, "electron_masses_by_direction_mₑ": {"in the ab plane": 0.32, "along c": 0.33}, "electron_density_of_states_mass_mₑ": 0.33, "effective_density_of_conduction_states_at_300_K_per_cm3": 4.7e+18, "distance_to_the_next_conduction_band_of_its_spin_eV": 0.01, "hole_mass_mₑ": 37, "hole_masses_by_direction_mₑ": {"in the ab plane": 28, "along c": "over 50"}, "hole_density_of_states_mass_mₑ": 35, "effective_density_of_valence_states_at_300_K_per_cm3": 5.2e+21, "distance_to_the_next_valence_band_of_its_spin_eV": 0.0}, "ground_state": {"method": "r²SCAN", "program": "dft", "energy_above_hull_meV_per_atom": 0, "magnetic_order": "antiferromagnetic"}, "notes_on_the_results": {"notes": ["Spin–orbit coupling, which is left out, takes much of r²SCAN's gap, so the real masses may be far from these, and even several times lighter.", "Holes: 27.5 mₑ in the ab plane and 120 along c, with a harmonic mean of 37.0. Their density-of-states mass, with all bands and valleys, is 35.0 mₑ. At the edge's own wavevector, the next band of its spin lies 0.04 eV lower. Among the states within 0.1 eV of the edge, that vertical distance falls to zero.", "The gap of these bands, 1.33 eV, is well under HSE06's, 2.46, so their edges may be other states than the real ones, or have other shapes.", "The magnetic cell is twice as large as the crystal's primitive cell. That folds the bands, so the next band can be the same one, brought from another wavevector.", "A check of the slopes at some points suggests that the interpolation makes the holes about 10% too heavy."], "on_the_method": {"known_error": "We have no test on magnets or on bands as narrow as its holes', whose masses depend strongly on the functional, and whose real carriers often hop as small polarons."}}, "run_times": {"this_property": ["r²SCAN single point with band energies, 6 runs (12 atoms, 150 k-points, spin-polarised): from 17 s (bands at 107 k-points) to 92 s (bands at 320 k-points) on 16 vCPUs, summing to 5.4 min.", "BoltzTraP2, band interpolation and Boltzmann transport (12 atoms, 32 bands, 371 irreducible k-points): 21 s on 4 vCPUs (AMD EPYC).", "Together these used 88 vCPU-minutes."]}}